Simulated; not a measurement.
{"formula": "CrRu2Zn", "space_group": "P4/mmm", "property": "orbital make-up of the electronic states", "method": {"name": "r²SCAN, with Löwdin's projections of the states", "program": "our DFT code", "known_error": "In our tests on 61 crystals, our DFT code and VASP agreed within 0.05 eV on a centre and 1 point on a share nine times in ten, but another choice of orbitals often changes a share by 10 to 60% of itself, and typically moves a centre by 0.1 eV, or by 0.3 for an early metal's d and 0.7 for a metal's p."}, "notes": ["Our DFT code projects the states on free atoms' orbitals, made orthogonal by Löwdin's method, and our own script averages over energy, so counts and shares are approximate.", "A shell's centre is the mean energy of the middle 80% of its filled states, over all its element's atoms, and its marks are the means around their 10% and 90% points. Its count includes its share of the bonds, so a formally empty shell has one too.", "In our tests against measurement (in arXiv:1505.05245 and arXiv:2007.11150), r²SCAN put the d states of Zn and Cd 1.6 to 3.2 eV too high.", "Energies are from the Fermi level, and states are counted down to −12 eV, or −17 for Cr 3d and Zn 3d. A shell may have gaps between its marks, so its centre is a mean and needn't be a level. Weight in a distant band can pull a mark far out, and the centre too.", "Densities of states are of both spins, and are converged to about 5%, except beside narrow peaks and in dips. Those at the Fermi level are averaged over about 0.1 eV, so beside a steep edge they take in its tail.", "The rest of the states lies in shells that aren't named, such as most elements' outer s, or in no orbital, as between the atoms. Most metals' empty p shells aren't projected on, so their neighbours' counts and shares take in part of that weight.", "The remaining notes are on the crystal's structure and ground state.", "r²SCAN puts the magnetic metals Cr, Fe and Co too low in energy beside many of their compounds, so one that has been made can seem unstable, most of all where that element is among its competing phases.", "r²SCAN can give a metal moments that are too large, or that the real one lacks, and can choose the wrong order."], "caution": "The crystal's structure or ground state is in some doubt; see the notes after the results.", "values": {"filled_shells": {"Cr 3d": {"electrons_per_atom": 5.0, "centre_eV": -2.5, "lower_mark_eV": -4.5, "upper_mark_eV": -0.4}, "Ru 4d": {"electrons_per_atom": 7.5, "centre_eV": -2.52, "lower_mark_eV": -4.9, "upper_mark_eV": -0.6}, "Zn 3d": {"electrons_per_atom": 9.9, "centre_eV": -6.96, "lower_mark_eV": -7.3, "upper_mark_eV": -5.9}}, "states_at_the_fermi_level_per_eV_per_atom": 0.8, "mean_states_per_eV_per_atom_in_ranges_from_the_fermi_level": {"−1.5 to 0 eV": 1.1, "−0.3 to 0 eV": 0.93, "0 to 0.3 eV": 0.64, "0 to 1.5 eV": 0.86}, "shares_at_the_fermi_level_percent": {"Ru 4d": 45, "Cr 3d": 44, "Zn 3d": 1, "the rest": 10}, "states_at_the_fermi_level_per_eV_per_atom_of_its_element": {"Cr 3d": 1.4, "Ru 4d": 0.73, "Zn 3d": 0.025}}, "structure": {"cell": {"a": 2.922, "c": 6.131}, "sites": [["Cr", "1a", 0, 0, 0], ["Ru", "2h", 0.5, 0.5, 0.2408], ["Zn", "1b", 0, 0, 0.5]], "relaxed_in": "r²SCAN", "starting_structure": "a calculated one from the Alexandria database"}, "ground_state": {"method": "r²SCAN", "program": "our DFT code", "energy_above_hull_meV_per_atom": 83, "magnetic_order": "ferromagnetic", "kind_of_order_is_decided_in_this_method": false}, "notes_on_the_results": {"notes": ["Within 1.5 eV of the Fermi level the density of states, per eV and atom and averaged over about 0.1 eV, is highest (1.42) at −0.55 eV. Within 1.5 eV of the Fermi level it is lowest (0.53) at +0.30 eV.", "The remaining notes are on the crystal's structure and ground state.", "The magnetic order is undecided, since the lowest states are too close to rank with confidence."]}, "run_times": {"this_property": ["Our DFT code, r²SCAN single point with density of states (4 atoms, 864 k-points, 5,324-point k-mesh for the density of states, spin-polarised): 53 s on 4 vCPUs (AMD EPYC)."]}}